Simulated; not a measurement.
{"formula": "Ca4In2N", "space_group": "I4_1/amd", "property": "vacancy", "of": {"defect": "N vacancy", "charge": 0}, "method": {"name": "r²SCAN supercell, relaxed in a fixed cell", "program": "dft", "known_error": "In 25 pure metals the vacancy's energy was 0.3 eV from the measured one on average and up to 1.1 eV off; no alloy or metallic compound was checked, and of magnetic compounds only two oxides, whose O vacancies were 0.3 and 0.9 eV too high."}, "notes": ["It is in a supercell of 56 atoms that repeats every 9.8 Å.", "Its cell was run without spin, so no moment was looked for.", "In the compound the chemical potential of N is at most its element's, and wherever it is lower, the vacancy costs less by as much."], "structure": {"origin_choice": 2, "cell": {"a": 4.9, "c": 28.987}, "sites": [["Ca", "8e", 0, 0.25, 0.1242], ["Ca", "8e", 0, 0.25, 0.7939], ["In", "8e", 0, 0.25, 0.2847], ["N", "4a", 0, 0.75, 0.125]], "relaxed_in": "r²SCAN", "starting_structure": "a calculated one from the Materials Project"}, "values": {"formation_energy_with_its_atom_put_in_its_element_eV": 3.08, "the_same_with_no_atom_moved_eV": 3.54, "element_as": "N₂ molecules", "change_of_net_moment_muB": null}, "ground_state": {"method": "r²SCAN", "program": "dft", "energy_above_hull_meV_per_atom": 0, "magnetic_order": "none"}, "notes_on_the_results": {"notes": ["Relaxing moves the nearest atoms: 6 Ca by 0.14 Å outwards on average.", "A learned potential (PET-OMat) gave DFT its first guess, and found no other low minimum by pushing the atoms around this vacancy."]}, "run_times": {"this_property": ["The learned potential PET-OMat, relaxations of a supercell with a vacancy (55 atoms, 1 defect position): 24 s on 16 vCPUs (AMD EPYC).", "r²SCAN relaxation in a fixed cell, 2 runs (12 k-points, 4 steps): 46 s (55 atoms) and 48 s (56 atoms) on 16 vCPUs (AMD EPYC).", "r²SCAN single point, 3 runs: from 34 s (55 atoms, 12 k-points) to 5.3 min (55 atoms, 120 k-points) on 16 vCPUs (AMD EPYC), summing to 6.9 min.", "r²SCAN single point (14 atoms, 48 k-points): 12 s on 4 vCPUs (AMD EPYC).", "Together these used 2.4 vCPU-hours.", "Its runs, timed or not, include those on the perfect crystal, but not any shared ones behind its element's energy."]}}